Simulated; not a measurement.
{"formula": "Mo2SeS3", "space_group": "P3m1", "property": "point defect", "of": {"defect": "N on S's site", "site": ["S", "1b", "1/3", "2/3", 0.8773]}, "method": {"name": "r²SCAN+rVV10 supercell at one k-point, searched from several starting structures in PBEsol, corrected for its size, and set against HSE06's band edges", "program": "VASP 6.6.1, with our DFT code for the band edges and the permittivity, and pydefect 0.10.1 for the correction", "known_error": "Twenty-four acceptors' levels were 0.26 eV from measured ones on average, and mostly too deep; formation energies were 0.5 eV off for Schottky and Frenkel pairs, nearly all in halides, and a like calculation of neutral oxygen vacancies was 0.8 eV off."}, "notes": ["N₂ is taken as no richer than at 1000 K and 1 bar, and all else is at 0 K."], "caution": "Some of these results are doubtful; see the notes after them.", "values": {"host_band_gap_eV": 1.17, "stable_charges": [0, -1], "transition_levels": [{"charges": "0/-1", "above_valence_band_eV": 0.16, "below_conduction_band_eV": 1.01, "kind": "probably a shallow acceptor"}], "formation_energy_with_fermi_level_at_valence_band_top_eV": {"0": 1.66, "-1": 1.82}, "formation_energy_with_fermi_level_in_mid_gap_eV": 1.24, "growth_for_these_energies": {"favours_the_defect": "most", "chemical_potentials_from_elements_at_0_K_eV": {"N": -1.03, "S": -1.38}, "in_equilibrium_with": ["the phases into which the crystal would decompose, in its place", "N₂ gas at 1000 K and 1 bar", "solid Mo₃Se₄S₂ from our own calculations", "solid Mo₅N₆ (structure by analogy)"]}, "unpaired_electrons": {"0": 1, "-1": 0}}, "structure": {"cell": {"a": 3.205, "c": 12.595}, "sites": [["Mo", "1a", 0, 0, 0], ["Mo", "1b", "1/3", "2/3", 0.4899], ["Se", "1a", 0, 0, 0.6252], ["S", "1a", 0, 0, 0.3682], ["S", "1b", "1/3", "2/3", 0.1228], ["S", "1b", "1/3", "2/3", 0.8773]], "relaxed_in": "r²SCAN+rVV10", "starting_structure": "a calculated one from the Materials Project"}, "ground_state": {"method": "r²SCAN+rVV10", "program": "our DFT code", "energy_above_hull_meV_per_atom": 7, "magnetic_order": "none"}, "notes_on_the_results": {"notes": ["Charges from +1 to −1 were calculated, in a supercell of 54 atoms whose images lie 9.6 Å apart. There, at one mean-value k-point, away from Γ, VASP relaxed eight defect structures with PBEsol, and then, with r²SCAN+rVV10, the best at each charge that the defect held. A relaxation stops, often at its first step in the second functional, once it is predicted to gain under 4 meV more in the first or 8 meV in the second, and that gain is counted. One that runs out of steps may have up to 50 meV left. The size correction (after Kumagai and Oba) uses a static permittivity of 6.1 to 15.4 by axis. Of three sites it is on the one that is lowest at a charge of −1, by 0.03 and 0.17 eV in PBEsol. Its other charges were started only there, and on another site its levels may differ.", "Aligned by the mean electrostatic potential, HSE06's valence-band top lies 0.26 eV below r²SCAN+rVV10's, and its conduction-band bottom 0.08 eV above r²SCAN+rVV10's, whose gap is 0.83 eV with the supercell's settings. Unless it is said below, a deep level stays put while those edges move, so its depth changes by that edge's shift.", "At a charge of 0 the hole has a wide orbital made of the band's own states, so that hole's energy is counted from the valence-band top, and moves with it from r²SCAN to HSE06.", "At a charge of −1, it has 3 Mo at 2.03 Å, where S had 3 Mo at 2.41 Å, and lies 0.5 Å off the site. At a charge of 0, with one unpaired electron and 55% of the atoms' spin on three Mo and one N, it has 3 Mo at 2.02 Å, where S had 3 Mo at 2.41 Å, and lies 0.5 Å off the site.", "These energies put the crystal 7 meV per atom above its competing phases of other formulas, which is within the functional's error, so it is taken as level with them, which narrows the chemical potentials' range or fixes them.", "The following capture's numbers are only for information, and aren't settled, since a carrier has a wide orbital, which so small a cell confines. At a charge of 0 the defect can capture an electron from the conduction-band bottom, which frees 1.01 eV. The atoms then move, by 0.4 amu^½ Å in mass-weighted distance, and give 0.03 eV to phonons, so the emission peaks at 0.98 eV. They relax too little within the cell for the phonons' energy to be told from noise, but by a classical estimate the band is 0.09 eV wide at half its height at 300 K. As it came, that energy is 53 meV, for a Huang–Rhys factor of 0.5, which is only for information. The two states' parabolas cross 8.4 eV up, which is the classical barrier to capture without light. Any error in HSE06's gap passes into these energies.", "These further numbers aren't settled. At a charge of 0 the search for a trapped hole found one that is bound by 0.35 eV, but only 13% of it lies on its leading atom. The distortion that traps the hole costs 0.07 eV, so that its light would peak at 0.75 eV.", "The level (0/−1) is probably shallow, since nearly all of its depth is the correction for the cell's size. Only the nearest neighbours are listed, so longer bonds may be left out.", "The remaining notes are on the crystal's structure and ground state.", "An estimate puts this formula's other structure higher. It rests on a stored DFT result in our DFT code's r²SCAN, shifted by a fit to the scale of our DFT code's r²SCAN+rVV10. Only the shift depends on a structure that a learned potential relaxed.", "At its size, the gap in r²SCAN+rVV10 is typically 20 to 40% too narrow, by our tests, and can be under half the real one."]}, "run_times": {"this_property": ["Our DFT code, r²SCAN single point, 2 runs (6 atoms): 5 s (98 k-points) and 9 s (432 k-points) on 4 vCPUs (Intel Xeon).", "Our DFT code, r²SCAN single point with band energies, 3 runs (6 atoms, 225 k-points): from 6 s (bands at 4 k-points) to 17 s (bands at 179 k-points) on 4 vCPUs, summing to 31 s.", "Our DFT code, HSE06 single point with band energies (6 atoms, 225 k-points, bands at 2 k-points): 55 s on 16 vCPUs (AMD EPYC).", "Our DFT code, HSE06 single point (6 atoms, 225 k-points): 40 s on 16 vCPUs (AMD EPYC).", "Our DFT code, r²SCAN DFPT Γ-point phonons, permittivity and Born charges with their ground state (6 atoms, 225 k-points, 225-point k-mesh for the density and further k-points of its own for the field's response): 19 s on 16 vCPUs (AMD EPYC).", "pydefect, finite-size charge corrections, 13 runs: 2 to 4 s each on 4 vCPUs (AMD EPYC), summing to 37 s.", "Its runs, timed or not, include those on the perfect crystal, and any on an element, but not those behind its hull of competing phases."]}}